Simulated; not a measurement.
{"formula": "NaYTe4O10", "space_group": "P4_2/nbc", "property": "the gap and the moments in a hybrid functional", "method": {"name": "a hybrid functional, starting from the crystal as relaxed in r²SCAN", "program": "dft", "settings": {"hybrid": "r2SCANh"}, "run_in": "r²SCANh", "as_run": ["The DFT code calculated the crystal as relaxed in r²SCAN, with no atom moved, in r²SCANh, which has 10% exact exchange at every range, with the rest of exchange and correlation from r²SCAN."], "in_general": "Bands and any moments are made self-consistent in the hybrid from the ground state's magnetic order, with atoms held and without spin–orbit coupling. The less a crystal screens, the more exact exchange it needs. In our tests against 125 nonmagnetic solids' measured gaps, HSE06 was mostly nearer where PBE0 gave under 5 eV, which averaged 0.5 too wide. PBE0 was nearer above. Beyond 6.5 eV both fell short. The DFT code gives the levels and the moments, and our own scripts find the band edges among them."}, "notes": ["The DFT code calculated the crystal as relaxed in r²SCAN, with no atom moved, in r²SCANh, which has 10% exact exchange at every range, with the rest of exchange and correlation from r²SCAN."], "values": {"band_gap_by_r²SCANh_in_eV": 4.45}, "structure": {"origin_choice": 2, "cell": {"a": 8.987, "c": 13.429}, "sites": [["Na", "4c", 0.25, 0.25, 0.25], ["Y", "4a", 0.25, 0.25, 0], ["Te", "16k", 0.0343, 0.5574, 0.1208], ["O", "8j", 0.5473, 0.5473, 0.25], ["O", "16k", 0.0299, 0.1245, 0.9477], ["O", "16k", 0.0936, 0.1695, 0.3716]], "relaxed_in": "r²SCAN", "starting_structure": "a measured one from the Crystallography Open Database"}, "notes_on_the_results": {"notes": ["Band gap (r²SCANh): 4.45 eV, direct, at Γ. The valence bands are as high at a point near k = (0, 0, 0.22), to within 0.01 eV. r²SCAN's own gap is 3.74 eV, and direct. Here k is in the reciprocal axes of the conventional cell."]}, "run_times": {"this_calculation": ["r²SCANh single point with band energies (64 atoms, 8 k-points, bands at 4 k-points): 6.5 min on 32 vCPUs (Intel Xeon)."]}}